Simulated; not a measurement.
{"formula": "Ta2Nb4C3S3", "space_group": "C2/c", "property": "relaxed structure and formation energy", "method": {"name": "r²SCAN", "program": "dft", "known_error": "On compounds other than oxides and halides in our tests, it missed measured formation enthalpies by 0.06 eV per atom and volumes by 1.6% on average. Its competing phases and elements may have used any of our builds. Put on one zero, their energies agreed within 0.13 meV per atom in nine of ten, but about one magnetic run in fifty ended in another state."}, "notes": ["A learned potential took the relaxation's first steps, and DFT finished it. No distortion of lower symmetry was looked for, except any that an order of spins or orbitals brings, so the crystal may be unstable against one.", "The values with spin–orbit coupling rest on a further run, with no atom moved. All the others leave it out.", "The hull is built from a list of measured and predicted phases of these elements, in the same method. Most of those were relaxed by a learned potential and then loosely by DFT, which in a few left the potential's cell as it was.", "In our tests the cohesive energies of 22 transition metals missed by 0.4 eV per atom on average, and a compound carries its elements' errors in proportion.", "The states at the Fermi level are averaged over about 0.1 eV.", "A label such as Nb1 counts that element's sites, in the structure's order.", "Our list of phases has no other structure of this formula, so none was compared."], "structure": {"cell": {"a": 9.971, "b": 5.762, "c": 11.976, "beta": 106.03}, "sites": [["Ta", "8f", 0.0572, 0.0876, 0.9075], ["Nb", "8f", 0.1147, 0.426, 0.0946], ["Nb", "8f", 0.2138, 0.4121, 0.4054], ["C", "4c", 0.25, 0.25, 0], ["C", "8f", 0.0798, 0.239, 0.5001], ["S", "4e", 0, 0.5858, 0.25], ["S", "8f", 0.1655, 0.0825, 0.2495]], "relaxed_in": "r²SCAN", "before_relaxation": {"source": "a calculated one from the Open Quantum Materials Database", "space_group": "C2/c", "cell": {"a": 9.926, "b": 5.728, "c": 12.165, "beta": 105.72}, "sites": [["Ta", "8f", 0.0565, 0.0872, 0.9069], ["Nb", "8f", 0.1155, 0.4251, 0.0963], ["Nb", "8f", 0.2139, 0.4124, 0.4035], ["C", "4c", 0.25, 0.25, 0], ["C", "8f", 0.0803, 0.2412, 0.4999], ["S", "4e", 0, 0.5868, 0.25], ["S", "8f", 0.1649, 0.0813, 0.2498]]}}, "values": {"formation_energy_eV_per_atom": -0.907, "energy_above_hull_meV_per_atom": 62, "cohesive_energy_eV_per_atom": 7.02, "band_gap_eV": 0.0, "states_at_fermi_level_per_eV_per_atom": 0.43, "unenhanced_sommerfeld_coefficient_mJ_per_K2_per_mol_of_atoms": 1.01, "density_g_per_cm3": 8.7, "volume_Å3_per_atom": 13.78, "magnetic_order": "none", "formation_energy_with_spin_orbit_eV_per_atom": -0.905, "band_gap_with_spin_orbit_eV": 0.0, "states_at_fermi_level_with_spin_orbit_per_eV_per_atom": 0.43, "dimensions_of_bonding": 3, "is_polar": false, "nearest_neighbours_Å": {"Ta–C": 2.15, "Nb–C": 2.21, "Nb–S": 2.61}, "neighbours": {"Ta": "3 C (1 at 2.15 and 2 at 2.16 Å), 3 S (2 at 2.61 and 1 at 2.67 Å), 8 Nb (2 at 2.90 to 2.91 and 6 at 3.28 to 3.42 Å) and 2 Ta at 2.94 and 3.63 Å [TaC₃S₃ octahedron, angles 77 to 99°]", "Nb1 and Nb2": "3 C at 2.21 to 2.23 Å, 3 S at 2.61 to 2.66 Å, 6 Nb (2 at 2.87 and 4 at 3.28 to 3.58 Å) and 4 Ta (1 at 2.90 to 2.91 and 3 at 3.28 to 3.42 Å) [NbC₃S₃ octahedron, angles 78 to 100°]", "C1": "2 Ta at 2.15 Å and 4 Nb at 2.23 Å", "C2": "2 Ta at 2.16 Å and 4 Nb (1 at 2.21, 1 at 2.22 and 2 at 2.23 Å)", "S1": "4 Nb at 2.61 Å and 2 Ta at 2.61 Å", "S2": "4 Nb (1 at 2.61, 1 at 2.62 and 2 at 2.66 Å) and 2 Ta at 2.61 and 2.67 Å"}, "lowest_mixture_of_other_formulas": [{"formula": "Nb2S3", "space_group": "P6_322", "share_of_atoms": 0.417, "formation_energy_eV_per_atom": -1.341, "structure_is_from": "our own calculations"}, {"formula": "Nb6C5", "space_group": "C2/m", "share_of_atoms": 0.306, "formation_energy_eV_per_atom": -0.699, "structure_is_from": "the Materials Project"}, {"formula": "Ta4C3", "space_group": "R-3m", "share_of_atoms": 0.194, "formation_energy_eV_per_atom": -0.715, "structure_is_from": "our own calculations"}, {"formula": "Ta2C", "space_group": "P-3m1", "share_of_atoms": 0.083, "formation_energy_eV_per_atom": -0.698, "structure_is_from": "the Materials Project"}], "energy_above_that_mixture_meV_per_atom": 62}, "notes_on_the_results": {"notes": ["Through its 3 C and 3 S, Ta shares a face with 1 Ta, edges with 1 Ta and 8 Nb, and corners with 1 Ta (Ta–C–Ta 180°) and 8 Nb. Through its 3 C and 3 S, each Nb shares a face with 1 Nb, edges with 4 Ta and 5 Nb, and corners with 4 Ta and 5 Nb (Nb–C/S–Nb 135 to 180°).", "The formation energy is relative to bcc Ta, bcc Nb, graphite and orthorhombic S₈.", "No lower state came from starting with parallel or opposed spins."]}, "run_times": {"relaxation_and_ground_state": ["The learned potential PET-MAD, first guess at the structure, which DFT may not use (24 atoms): 9 s on 4 vCPUs (AMD EPYC).", "r²SCAN single point (24 atoms, 32 k-points, spin-polarised): 41 s on 4 vCPUs (Intel Xeon).", "r²SCAN single point, 11 runs: from 12 s (24 atoms, 96 k-points, light settings) to 43 s (48 atoms, 48 k-points, spin-polarised, light settings) on 16 vCPUs (Intel Xeon), summing to 5.1 min.", "r²SCAN relaxation, 2 runs (24 atoms): 34 s (288 k-points, 3 steps) and 38 s (144 k-points, 7 steps) on 16 vCPUs (Intel Xeon).", "r²SCAN single point with band energies (24 atoms, 144 k-points, bands at 219 k-points): 53 s on 16 vCPUs (Intel Xeon).", "r²SCAN single point with density of states (24 atoms, 64 k-points, 512-point k-mesh for the density of states): 43 s on 16 vCPUs (Intel Xeon).", "r²SCAN+SOC single point with density of states (24 atoms, 64 k-points, 512-point k-mesh for the density of states): 2.0 min on 16 vCPUs (Intel Xeon).", "Together these used 2.7 vCPU-hours."]}}